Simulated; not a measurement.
{"formula": "NH4CoCl3", "space_group": "P1", "property": "relaxed structure and formation energy", "method": {"name": "r²SCAN+U+rVV10 (U = 2.3 eV on Co)", "program": "dft", "known_error": "On molecular and organic crystals with hydrogen in our tests, none with a Hubbard U, it put 14 formation energies 0.1 eV per atom below their measured enthalpies, and made volumes 5% too small, on average. Its competing phases and elements may have used any of our builds. Put on one zero, their energies agreed within 0.13 meV per atom in nine of ten, but about one magnetic run in fifty ended in another state."}, "notes": ["The hull is built from a list of measured and predicted phases of these elements, in the same method. Most of those were relaxed by a learned potential and then loosely by DFT, which in a few left the potential's cell as it was.", "The energies of the metals with a U, and of O₂, F₂ and Cl₂, each have a shift that is fitted to measured formation enthalpies.", "The formation energy leaves out zero-point energy, which matters with so much hydrogen, and in our tests those of compounds rich in N–H bonds lay 0.06 to 0.19 eV per atom below their measured enthalpies.", "A label such as N1 counts that element's sites, in the structure's order.", "The formation energy is relative to N₂ molecules, H₂ molecules, Co's fitted energy and Cl₂'s fitted energy.", "Our list of phases has no other structure of this formula, so none was compared.", "In our tests on five chlorides and bromides, the gap in r²SCAN with a U was up to 1.5 eV too narrow.", "r²SCAN+U+rVV10 can choose the wrong magnetic order, or give one to a crystal that really has none."], "caution": "Some of these results are doubtful; see the notes after them.", "structure": {"cell": {"a": 5.998, "b": 6.907, "c": 11.931, "alpha": 90.05, "beta": 89.55, "gamma": 89.38}, "sites": [["N", "1a", 0, 0, 0], ["N", "1a", 0.0017, 0.5012, 0.5017], ["N", "1a", 0.4286, 0.497, 0.8341], ["N", "1a", 0.5011, -0.0004, 0.3344], ["H", "1a", 0.1708, 0.9964, -0.0005], ["H", "1a", 0.1725, 0.5034, 0.5], ["H", "1a", 0.2578, 0.4983, 0.8359], ["H", "1a", 0.4843, 0.4216, 0.903], ["H", "1a", 0.482, 0.6381, 0.8365], ["H", "1a", 0.481, 0.4304, 0.7612], ["H", "1a", 0.4455, 0.141, 0.338], ["H", "1a", 0.4539, 0.9252, 0.4053], ["H", "1a", 0.4433, 0.9323, 0.2636], ["H", "1a", 0.6718, -0.0002, 0.3303], ["H", "1a", 0.947, 0.0681, 0.0723], ["H", "1a", 0.9445, 0.5754, 0.4327], ["H", "1a", 0.9446, 0.8596, -0.0023], ["H", "1a", 0.9522, 0.3591, 0.4993], ["H", "1a", 0.9475, 0.5669, 0.5746], ["H", "1a", 0.9474, 0.0754, 0.9304], ["Co", "1a", 0.2106, 0.4982, 0.1667], ["Co", "1a", 0.2163, 0.9997, 0.6681], ["Co", "1a", 0.7165, 0.9991, 0.6667], ["Co", "1a", 0.7105, 0.4984, 0.1682], ["Cl", "1a", 0.4699, 0.2668, 0.0762], ["Cl", "1a", 0.4569, 0.7505, 0.098], ["Cl", "1a", 0.4541, 0.4753, 0.3285], ["Cl", "1a", 0.4694, 0.7678, 0.5759], ["Cl", "1a", 0.4658, 0.2497, 0.5961], ["Cl", "1a", 0.4654, 0.9746, 0.8285], ["Cl", "1a", 0.9634, 0.5222, 0.0063], ["Cl", "1a", 0.9631, 0.2462, 0.2371], ["Cl", "1a", 0.9523, 0.7293, 0.2589], ["Cl", "1a", 0.969, 0.0236, 0.5063], ["Cl", "1a", 0.9663, 0.7493, 0.7391], ["Cl", "1a", 0.9605, 0.231, 0.7588]], "relaxed_in": "r²SCAN+U+rVV10 (U = 2.3 eV on Co)", "before_relaxation": {"source": "a calculated one from the Alexandria database", "space_group": "P1", "cell": {"a": 5.95, "b": 7.213, "c": 12.488, "alpha": 90.08, "beta": 90.67, "gamma": 90.29}, "sites": [["N", "1a", 0, 0, 0], ["N", "1a", 0.0038, 0.4978, 0.5032], ["N", "1a", 0.3748, 0.5008, 0.8355], ["N", "1a", 0.4997, 0.0017, 0.3351], ["H", "1a", 0.1727, 0.9978, 0.0069], ["H", "1a", 0.1767, 0.5012, 0.5], ["H", "1a", 0.2022, 0.5004, 0.8281], ["H", "1a", 0.4179, 0.4407, 0.9088], ["H", "1a", 0.4306, 0.6377, 0.8322], ["H", "1a", 0.4383, 0.4244, 0.7721], ["H", "1a", 0.4437, 0.1379, 0.3286], ["H", "1a", 0.4451, 0.9412, 0.4057], ["H", "1a", 0.4484, 0.9234, 0.2689], ["H", "1a", 0.6728, 0.0045, 0.3371], ["H", "1a", 0.9391, 0.0771, 0.0637], ["H", "1a", 0.9419, 0.5561, 0.4328], ["H", "1a", 0.9417, 0.8639, 0.0033], ["H", "1a", 0.9534, 0.3598, 0.5101], ["H", "1a", 0.9544, 0.5748, 0.5695], ["H", "1a", 0.957, 0.061, 0.927], ["Co", "1a", 0.1596, 0.5006, 0.168], ["Co", "1a", 0.2098, 0.9998, 0.6687], ["Co", "1a", 0.6819, 0.9992, 0.6681], ["Co", "1a", 0.6873, 0.5002, 0.1684], ["Cl", "1a", 0.4217, 0.3045, 0.0673], ["Cl", "1a", 0.4218, 0.7505, 0.1212], ["Cl", "1a", 0.4244, 0.4465, 0.3168], ["Cl", "1a", 0.4399, 0.7954, 0.5653], ["Cl", "1a", 0.4482, 0.2561, 0.6183], ["Cl", "1a", 0.4511, 0.9476, 0.8223], ["Cl", "1a", 0.9181, 0.5543, 0.0147], ["Cl", "1a", 0.9229, 0.2428, 0.2167], ["Cl", "1a", 0.9252, 0.7017, 0.2727], ["Cl", "1a", 0.941, 0.0508, 0.5195], ["Cl", "1a", 0.9436, 0.7504, 0.7171], ["Cl", "1a", 0.949, 0.1977, 0.7683]]}}, "values": {"formation_energy_eV_per_atom": -0.811, "energy_above_hull_meV_per_atom": 1, "band_gap_eV": 3.24, "gap_is_direct": false, "least_direct_gap_eV": 3.26, "density_g_per_cm3": 2.46, "volume_Å3_per_atom": 13.73, "magnetic_order": "ferrimagnetic", "kind_of_order_is_decided_in_this_method": null, "net_moment_μB_per_formula_unit": 0.0, "dimensions_of_bonding": 1, "is_polar": true, "nearest_neighbours_Å": {"N–H": 1.02, "H–Cl": 2.31, "Co–Cl": 2.43}, "neighbours": {"N1, N2, N3 and N4": "4 H at 1.02 to 1.03 Å", "H1, H2, H3 and H10": "1 N at 1.02 Å, facing 1 Cl at 2.64 to 2.69 Å (N–H···Cl 130 to 132°)", "H4, H5, H6, H7, H8, H9, H11, H12, H13, H14, H15 and H16": "1 N at 1.03 Å, facing 1 Cl at 2.31 to 2.34 Å (N–H···Cl 158 to 161°)", "Co1, Co2, Co3 and Co4": "6 Cl at 2.43 to 2.46 Å [CoCl₆ octahedron, angles 86 to 95°]", "Cl1, Cl2, Cl3, Cl4, Cl5, Cl6, Cl7, Cl8, Cl9, Cl10, Cl11 and Cl12": "1 H at 2.31 to 2.34 Å (bonded to another atom) and 2 Co at 2.43 to 2.46 Å (Co–Cl–Co 76°)"}, "shortest_distances_of_other_pairs_Å": {"Co–Co": 3.0}, "lowest_mixture_of_other_formulas": [{"formula": "NH4Cl", "space_group": "P-43m", "share_of_atoms": 0.667, "formation_energy_eV_per_atom": -0.687, "structure_is_from": "the Materials Project"}, {"formula": "CoCl2", "space_group": "R-3m", "share_of_atoms": 0.333, "formation_energy_eV_per_atom": -1.06, "structure_is_from": "the Materials Project"}], "energy_above_that_mixture_meV_per_atom": 1}, "notes_on_the_results": {"notes": ["A learned potential took the first steps in at least one of the crystal's relaxations, and DFT finished the one that gave this structure. No distortion of lower symmetry was looked for, except any that an order of spins or orbitals brings, so the crystal may be unstable against one.", "The crystal's relaxation moved far from the starting structure.", "Through its 6 Cl, each Co shares faces with 2 Co. That count leaves out N.", "The strongest bonds, judged by their lengths, form chains and separate NH₄ groups, and the shortest contact between those is H–Cl at 2.31 Å. Between atoms other than H it is N–Cl at 3.30 Å.", "Its opposed Co moments are equal, as in an antiferromagnet, and it counts as ferrimagnetic only because no symmetry relates their sites.", "Occupations of the d shells' natural orbitals, out of 1 for each spin, with U = 2.3 eV on Co: Co1, majority 1.00 × 5 and minority 0.99 × 2, 0.15, 0.13, 0.04; Co2, majority 1.00 × 5 and minority 1.00, 0.99, 0.14 × 2, 0.04; Co3, majority 1.00 × 5 and minority 0.99 × 2, 0.14 × 2, 0.04; Co4, majority 1.00 × 5 and minority 0.99 × 2, 0.15, 0.14, 0.04.", "The electrons with a U may settle in several states, and this is the lowest that a search found in this cell.", "The band gap runs from the top of the valence bands at Γ in the spin of the negative moments to the bottom of the conduction bands at the zone-boundary point k = (0.5, 0, 0.5) in the other. The least direct gap within one spin lies at Γ. Here k is in the reciprocal axes of the conventional cell."]}, "run_times": {"relaxation_and_ground_state": ["The learned potential PET-OMat, first guess at the structure, which DFT may not use (36 atoms): 24 s on 4 vCPUs (AMD EPYC).", "r²SCAN+U+rVV10 single point, 50 runs: from 18 s (36 atoms, 12 k-points, spin-polarised, light settings) to 2.0 min (72 atoms, 12 k-points, spin-polarised, light settings) on 16 vCPUs (Intel Xeon), summing to 44 min.", "r²SCAN+U+rVV10 search for the lowest filling of the orbitals, 4 runs (36 atoms, spin-polarised, light settings): from 44 s (9 k-points) to 11 min (6 k-points) on 16 vCPUs (Intel Xeon), summing to 16 min.", "r²SCAN+U+rVV10 relaxation, 5 runs (spin-polarised): from 41 s (36 atoms, 12 k-points, 5 steps) to 4.5 min (36 atoms, 24 k-points, 9 steps) on 16 vCPUs (Intel Xeon), summing to 16 min.", "r²SCAN+U+rVV10 relaxation, 8 runs (spin-polarised): from 66 s (36 atoms, 24 k-points, 5 steps) to 6.3 min (72 atoms, 40 k-points, 4 steps) on 16 vCPUs (Intel Xeon), summing to 30 min.", "r²SCAN+U+rVV10 single point, 2 runs (36 atoms, 24 k-points): 44 s (light settings) and 10 min (spin-polarised) on 4 vCPUs (Intel Xeon).", "r²SCAN+U+rVV10 single point, 41 runs (spin-polarised, light settings): from 10 s (36 atoms, 12 k-points) to 69 s (72 atoms, 12 k-points) on 16 vCPUs (Intel Xeon), summing to 23 min.", "r²SCAN+U+rVV10 single point with band energies, 2 runs (36 atoms, 80 k-points, spin-polarised): 2.6 min (bands at 52 k-points) and 6.1 min (bands at 105 k-points) on 16 vCPUs (Intel Xeon).", "Together these used 37 vCPU-hours."]}}